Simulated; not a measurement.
{"formula": "ScCu2", "space_group": "I4/mmm", "property": "relaxed structure and ground state", "method": {"name": "r²SCANh", "program": "dft", "in_general": "The crystal is relaxed with density functional theory in a plane-wave PAW code, using r²SCANh, a hybrid of r²SCAN with a tenth of exact exchange, with spin. DFT starts from a learned potential's guess (PET-MAD or PET-OMat) where that lies near the starting structure, and from the starting structure too where the guess goes far. A few collinear magnetic orders are tried wherever a moment survives, and the relaxation keeps the starting symmetry unless such an order lowers it. All this is at 0 K, for perfectly ordered crystals, without zero-point energy, spin–orbit coupling, a Hubbard U or long-range dispersion forces. Here r²SCAN relaxes each crystal first and searches its magnetic orders. r²SCANh then relaxes it again on a coarser k-mesh, and its energy is corrected to the usual mesh by the change that r²SCAN shows between the two. That leaves an error of about 2 meV per atom in an insulator, and up to 20 in a metal. Where both functionals give a crystal no moments and a gap of over 0.15 eV, and r²SCAN shows that the coarser mesh displaces its structure, that is corrected in the same way."}, "notes": ["r²SCANh began from r²SCAN's result, and ran on a coarser k-mesh. Its energy is corrected to the usual mesh by the change that r²SCAN shows between the two, which in a metal leaves it uncertain by 5 to 20 meV per atom."], "values": {"volume_Å3_per_atom": 14.86, "density_g_per_cm3": 6.41, "formation_energy_eV_per_atom": -0.25, "band_gap_eV": 0.0, "magnetic_order": "none"}, "structure": {"cell": {"a": 3.272, "c": 8.331}, "sites": [["Sc", "2a", 0, 0, 0], ["Cu", "4e", 0, 0, 0.3252]], "relaxed_in": "r²SCANh", "starting_structure": "a calculated one from the Materials Project", "before_relaxation": {"space_group": "I4/mmm", "cell": {"a": 3.276, "c": 8.326}, "sites": [["Sc", "2a", 0, 0, 0], ["Cu", "4e", 0, 0, 0.3262]]}}, "notes_on_the_results": {"notes": ["Relaxed ScCu₂: space group I4/mmm, 3 atoms in the primitive cell, 14.86 Å³ per atom, 6.41 g/cm³", "Neighbours: Sc has 10 Cu (2 at 2.71 and 8 at 2.73 Å) and 4 Sc at 3.27 Å. Cu has 5 Cu (4 at 2.63 and 1 at 2.91 Å) and 5 Sc (1 at 2.71 and 4 at 2.73 Å).", "Formation energy: −0.250 eV per atom, from hcp Sc (space group P6_3/mmc, ferromagnetic in the lowest state that our search found in r²SCANh, unlike the real metal; the moments lower it by about 75 meV per atom) and fcc Cu (space group Fm-3m).", "Magnetism: no moments. No lower state with moments came from a search in r²SCAN.", "r²SCAN had relaxed the crystal to 14.83 Å³ per atom.", "Band gap (r²SCANh): none, so it is a metal."]}, "run_times": {"this_calculation": ["r²SCAN single point, 6 runs (3 atoms): from 3 s (200 k-points, spin-polarised) to 11 s (864 k-points, spin-polarised, light settings) on 4 vCPUs, summing to 38 s.", "r²SCAN relaxation, 2 runs (3 atoms): 5 s (864 k-points, 7 steps) and 15 s (4,800 k-points, 5 steps) on 4 vCPUs.", "r²SCANh relaxation (3 atoms, 512 k-points, 3 steps): 41 min on 16 vCPUs (Intel Xeon).", "Together these used 11 vCPU-hours."]}}